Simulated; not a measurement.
{"formula": "AuAlTe2", "space_group": "Ibam", "property": "Seebeck coefficient against doping and temperature", "of": {"carriers": "holes"}, "method": {"name": "Boltzmann equation at a constant relaxation time, on r²SCAN's bands with spin–orbit coupling and without rVV10", "program": "The DFT code and BoltzTraP2 26.3.1", "known_error": "In our only tests with gaps over 1 eV in r²SCAN, on three oxides and TiCoSb, whose gaps reach 2.2 eV, it fell short of all 14 measured coefficients, typically by a third."}, "notes": ["BoltzTraP2 interpolated the bands from 140 k-points that symmetry leaves distinct, and misses further points near the edges by about 1 meV.", "Each mass is that of one parabolic band with as many holes and the same conductivity or Seebeck coefficient.", "The values without an axis are for grains of all orientations side by side.", "While one sign of carrier conducts, the coefficient depends on how the relaxation time changes with energy, and not on its length. The second set of values has scattering in proportion to the density of states, which in doped crystals missed measurements by more, nearly always falling short, and sometimes had the wrong sign.", "Doping only moves the Fermi level in the static crystal's bands, which is crude at 10²¹ per cm³. Phonon drag and polarons are left out, and whether the crystal can be so doped or so heated isn't calculated.", "The remaining notes are on the crystal's structure and ground state.", "Without spin–orbit coupling, a narrow gap in r²SCAN+rVV10 of a compound of Sb, Te, Hg or Tl can be too wide as well as too narrow."], "caution": "Some of these results are doubtful; see the notes after them.", "structure": {"cell": {"a": 7.119, "b": 9.928, "c": 6.623}, "sites": [["Au", "4c", 0, 0, 0], ["Al", "4b", 0.5, 0, 0.25], ["Te", "8j", 0.2004, 0.3496, 0]], "relaxed_in": "r²SCAN+rVV10", "starting_structure": "a calculated one from the Open Quantum Materials Database"}, "values": {"net_doping_per_cm3": [1e+18, 1e+19, 1e+20, 1e+21], "seebeck_coefficient_microvolt_per_K": {"300 K": [403, 213, 68, 27], "600 K": [496, 301, 131, 51], "900 K": [557, 366, 187, 76]}, "seebeck_coefficient_with_scattering_by_density_of_states_microvolt_per_K": {"300 K": [353, 168, 38, -10], "600 K": [440, 245, 73, -27], "900 K": [477, 294, 108, -22]}, "seebeck_coefficient_by_axis_microvolt_per_K": {"a": {"300 K": [422, 231, 84, 13], "600 K": [525, 330, 156, 38], "900 K": [573, 392, 208, 67]}, "b": {"300 K": [404, 213, 67, 14], "600 K": [494, 299, 126, 26], "900 K": [548, 356, 173, 45]}, "c": {"300 K": [401, 210, 66, 35], "600 K": [493, 298, 129, 63], "900 K": [558, 365, 188, 88]}}, "conductivity_over_relaxation_time_1e18_per_ohm_m_s": {"300 K": [0.075, 0.73, 6.5, 34], "600 K": [0.067, 0.67, 6.0, 31], "900 K": [0.058, 0.57, 5.2, 29]}, "conductivity_over_relaxation_time_by_axis_1e18_per_ohm_m_s": {"a": {"300 K": [0.018, 0.18, 2.0, 15], "600 K": [0.019, 0.19, 2.0, 13], "900 K": [0.019, 0.19, 1.9, 12]}, "b": {"300 K": [0.061, 0.6, 5.3, 22], "600 K": [0.054, 0.54, 4.8, 20], "900 K": [0.046, 0.45, 4.0, 18]}, "c": {"300 K": [0.15, 1.4, 12, 63], "600 K": [0.13, 1.3, 11, 61], "900 K": [0.11, 1.1, 9.6, 57]}}, "undoped_seebeck_coefficient_microvolt_per_K": {"600 K": -188, "900 K": -147}, "undoped_seebeck_coefficient_with_scattering_by_density_of_states_microvolt_per_K": {"600 K": -601, "900 K": -434}, "undoped_seebeck_coefficient_by_axis_microvolt_per_K": {"a": {"600 K": -708, "900 K": -494}, "b": {"600 K": -92, "900 K": -89}, "c": {"600 K": 28, "900 K": 11}}, "undoped_conductivity_over_relaxation_time_1e18_per_ohm_m_s": {"600 K": 0.00013, "900 K": 0.0066}, "undoped_conductivity_over_relaxation_time_by_axis_1e18_per_ohm_m_s": {"a": {"600 K": 0.0001, "900 K": 0.0053}, "b": {"600 K": 9.6e-05, "900 K": 0.0047}, "c": {"600 K": 0.0002, "900 K": 0.0098}}, "undoped_carriers_of_each_sign_per_cm3": {"600 K": 760000000000000.0, "900 K": 4.3e+16}, "fermi_level_below_the_valence_band_top_eV": {"300 K": [-0.06, 0.01, 0.14, 0.42], "600 K": [-0.17, -0.05, 0.12, 0.41], "900 K": [-0.32, -0.13, 0.08, 0.38]}, "conductivity_mass_in_electron_masses": {"300 K": [0.38, 0.38, 0.44, 0.84], "600 K": [0.42, 0.42, 0.47, 0.9], "900 K": [0.49, 0.49, 0.55, 0.98]}, "seebeck_mass_in_electron_masses": {"300 K": [0.5, 0.5, 0.5, 0.89], "600 K": [0.51, 0.51, 0.55, 0.87], "900 K": [0.57, 0.57, 0.61, 0.88]}, "highest_power_factor_over_relaxation_time_1e10_W_per_m_K2_s": {"300 K": 3.8, "600 K": 11, "900 K": 20}, "doping_at_that_power_factor_per_cm3": {"300 K": 3e+19, "600 K": 4e+20, "900 K": 3e+20}, "seebeck_coefficient_at_that_power_factor_microvolt_per_K": {"300 K": 140, "600 K": 76, "900 K": 122}, "with_a_coefficient_of_at_least_100_microvolt_per_K": {"highest_power_factor_over_relaxation_time_1e10_W_per_m_K2_s": {"600 K": 10}, "doping_at_that_power_factor_per_cm3": {"600 K": 2e+20}, "seebeck_coefficient_at_that_power_factor_microvolt_per_K": {"600 K": 101}}, "gap_of_these_bands_eV": 1.03}, "ground_state": {"method": "r²SCAN+rVV10", "program": "dft", "energy_above_hull_meV_per_atom": 7, "magnetic_order": "none"}, "notes_on_the_results": {"notes": ["The bands have a gap of 1.03 eV, against a gap of 1.11 eV without spin–orbit coupling.", "Within 0.3 eV of their top, the valence bands have maxima at the zone-boundary point k = (0, 1, 0) (one valley) and at the zone-boundary point k = (0.5, 0.5, 0) (2 valleys, 0.30 eV lower). Here k is in the reciprocal axes of the conventional cell. Valleys with a barrier of under 15 meV between them count as one.", "The undoped values hang on the gap, and the coefficient above all on the assumption that electrons and holes have the same relaxation time. At 600 and 900 K they hold only for a perfect crystal, since a real one's defects can outnumber so few carriers. At 600 K the coefficient can be tens of μV/K off, since the sums count no state over 18 kT from the Fermi level. At 300 K the gap is too wide for the sums to give them.", "The highest power factor is sought among the dopings of 10¹⁷ to 10²¹ per cm³ that give the coefficient the carriers' own sign, and leave the Fermi level within 0.5 eV of the gap. At 600 K its coefficient is under 100 μV/K in size, so the carriers' own conduction of heat would leave a poor thermoelectric.", "The remaining notes are on the crystal's structure and ground state.", "Learned potentials relaxed some other structures of this formula and put them higher, and DFT didn't calculate them, so one may still be lower."]}, "run_times": {"this_property": ["r²SCAN single point, 2 runs (8 atoms): 8 s (48 k-points) and 13 s (192 k-points) on 4 vCPUs (AMD EPYC).", "r²SCAN single point with band energies, 2 runs (8 atoms, 48 k-points): 8 s (bands at 4 k-points) and 14 s (bands at 70 k-points) on 4 vCPUs (AMD EPYC).", "r²SCAN+SOC single point with band energies, 4 runs (8 atoms, 48 k-points): from 8 s (bands at 9 k-points) to 18 s (bands at 70 k-points) on 16 vCPUs (AMD EPYC), summing to 52 s.", "BoltzTraP2, band interpolation and Boltzmann transport (8 atoms, 5 bands, 140 irreducible k-points): 9 s on 4 vCPUs (AMD EPYC).", "BoltzTraP2, band interpolation and search for valleys (8 atoms, 5 bands, 140 irreducible k-points): 8 s on 4 vCPUs (AMD EPYC).", "Together these used 18 vCPU-minutes."]}}